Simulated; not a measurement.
{"material": "Rh(111) on PbF₂(111) (fluorite structure)", "family": "metal films on oxides and halides", "design": {"metal": "Rh(111)", "substrate": "PbF2(111)"}, "interface": "Rh(111) on PbF₂(111) (fluorite structure)", "metal_structure": "fcc", "model": "A clean film on a clean face, at 0 K. It is strained to a common cell with at least six of its atoms to a layer, and never to a smaller one or a multiple of that, even where the two lattices match, so it usually meets the face at many different sites. The work of adhesion is the work to part them, or twice the metal's surface energy if that is less. The contact angle follows from it by the Young–Dupré equation.", "method": "r²SCAN+rVV10 with PAW at 450 eV, in the DFT code. The learned potential PET-MAD searched for the face's reconstruction and the film's placing, and DFT relaxed the lowest that it found, with the ceramic's lower half held and the film's outer layers rigid. There is no dipole correction. Each material's crystal and surface energy, and an insulator's band edges, were calculated once beforehand, and aren't among this design's timed runs.", "check_against_measurements": {"summary": "The work of adhesion was compared with published wetting, mostly read at second hand (Harding 1970, Ogino 1973, Li 1992, Gladkikh 2015, and others). Nearly all is of liquid drops, whose works were divided by 0.78, the median ratio of the liquids' measured tensions to the calculated surface energies. On 46 pairs, changes were 0.73 J/m² off, against 0.84 for predicting none, but changes of substrate alone were no better than predicting none, and Fe, Co and Ni on silica came out about 1 J/m² too low. So the least change is supported only for a change of metal. A single contact angle, fitted to all pairs, does better, at 0.60. Pairs that reacted in the laboratory were left out, though some are allowed here, such as Ti on MgO. The angle was not scored, and the height and the barrier are unchecked. Three pairs that were found later, on Y₂O₃ and BaTiO₃, were missed by 0.4 to 0.6 J/m², and leave those figures nearly as they are. Only 16 of the listed crystals were compared, so the rest are unchecked, as are films of Sb, Bi and compounds.", "properties": {"work of adhesion": {"bar": "missed, with an error in a change of 0.73 J/m² where at most 0.45 was allowed, and 73% of signs right where 80% were needed", "least_change_taken_as_resolved": "0.8 J/m²"}}, "failed": {"a work of adhesion's change between two substrates": "an error in a change of 0.68 J/m², against a bar of 0.45 and 0.60 for predicting no change"}}, "warnings": ["There is no spin–orbit coupling, which weakens the bonds of metallic bismuth, and lowers the conduction edge of a compound of lead or bismuth."], "work_of_adhesion_J_per_m2": 0.89, "work_to_part_J_per_m2": 0.89, "work_to_part_before_sides_relax_J_per_m2": 0.98, "work_to_part_by_PET_MAD_J_per_m2": 0.5, "given_back_as_sides_relax_J_per_m2": {"film": 0.04, "ceramic": 0.05}, "contact_angle_degrees": 132, "metal_surface_energy_J_per_m2": 2.67, "ceramic_surface_energy_mean_of_both_faces_J_per_m2": 0.38, "first_layer_above_highest_ceramic_atom_angstrom": 2.22, "first_layer_to_nearest_ceramic_atom": {"Rh–F": {"least_angstrom": 2.27, "mean_angstrom": 2.73, "film_atoms": 7, "film_atoms_near_the_least": 3, "near_means_within_angstrom": 0.35}, "Rh–Pb": {"least_angstrom": 2.91, "mean_angstrom": 3.3, "film_atoms": 7, "film_atoms_near_the_least": 1, "near_means_within_angstrom": 0.35}}, "in_the_top_angstrom_of_a_cell_of_the_bare_face": "1 F and 1 Pb", "area_angstrom2": 45.1, "film_principal_strains": [0.018, 0.018], "angle_as_laid_between_film_shortest_in_plane_bond_and_face_shortest_repeat_degrees": 10.9, "k_mesh": [4, 4, 1], "electron_barrier_with_HSE06_edges_eV": 2.7, "ceramic_HSE06_gap_on_its_mesh_eV": 5.75, "barrier_range_over_the_middle_atoms_eV": 0.37, "barrier_definition": "The bulk's HSE06 conduction edge, lined up on the electrostatic potential at the slab's middle atoms, less the slab's r²SCAN+rVV10 Fermi level. The range is the span of those atoms' line-ups. That span is between single sites of a thin, relaxed slab, and isn't the mean's error. In 173 test designs the innermost atoms alone moved the mean by at most about 0.25 eV.", "bulk_HSE06_and_r2SCAN_edges_seconds_on_16_CPUs": 18, "crystals": ["PbF₂ is indexed in Fm-3m, with a = 5.891 Å, as DFT relaxed it. It started from the Crystallography Open Database's entry 9014557, which PET-MAD relaxed first."], "structure_relaxed_by_PET_MAD": {"cell_angstrom": [[-6.248, 3.607, 0.0], [-6.248, -3.607, 0.0], [0.0, 0.0, 27.91]], "elements": ["F", "F", "F", "Pb", "Pb", "Pb", "F", "F", "F", "F", "F", "F", "Pb", "Pb", "Pb", "F", "F", "F", "F", "F", "F", "Pb", "Pb", "Pb", "F", "F", "F", "Rh", "Rh", "Rh", "Rh", "Rh", "Rh", "Rh", "Rh", "Rh", "Rh", "Rh", "Rh", "Rh", "Rh", "Rh", "Rh", "Rh", "Rh", "Rh", "Rh", "Rh", "Rh", "Rh", "Rh", "Rh", "Rh", "Rh", "Rh"], "positions_angstrom": [[-4.167, 2.404, 5.5], [-6.25, -1.204, 5.5], [-8.332, 2.404, 5.5], [-6.252, 1.2, 6.155], [-2.087, 1.2, 6.155], [-10.418, 1.2, 6.155], [-8.332, -0.001, 7.05], [-4.167, -0.001, 7.05], [-6.249, 3.606, 7.05], [-6.25, 1.201, 8.611], [-2.085, 1.201, 8.611], [-10.416, 1.201, 8.611], [-8.331, -0.0, 9.525], [-4.165, -0.0, 9.525], [0.0, 0.0, 9.525], [-4.163, 2.409, 10.418], [-6.248, -1.201, 10.356], [-8.33, 2.409, 10.419], [-8.383, 0.07, 12.133], [-4.097, 0.028, 12.133], [-6.272, 3.55, 12.135], [-4.164, 2.42, 13.009], [-6.254, -1.192, 12.892], [-2.086, -1.188, 13.018], [-6.193, 1.106, 13.732], [-2.027, 1.316, 13.721], [-10.532, 1.237, 13.729], [-11.27, 1.465, 15.876], [-8.619, 0.948, 15.982], [-12.222, 4.064, 15.879], [-9.521, 3.509, 15.983], [-13.096, -0.596, 15.982], [-16.662, 2.488, 15.99], [-13.993, 1.934, 15.878], [-12.498, 2.486, 17.962], [-9.823, 1.98, 18.097], [-7.148, 1.452, 18.096], [-10.728, 4.546, 18.095], [-14.278, 0.426, 18.099], [-11.603, -0.076, 18.1], [-15.167, 2.995, 18.098], [-13.688, 3.521, 20.222], [-11.01, 3.005, 20.222], [-8.333, 2.49, 20.222], [-5.655, 1.975, 20.222], [-15.473, 1.459, 20.222], [-12.796, 0.944, 20.222], [-10.118, 0.429, 20.222], [-11.308, 1.459, 22.41], [-8.63, 0.944, 22.41], [-12.201, 4.036, 22.41], [-9.523, 3.521, 22.41], [-13.093, -0.602, 22.41], [-16.664, 2.49, 22.41], [-13.986, 1.975, 22.41]]}, "structure_relaxed_by_DFT": {"cell_angstrom": [[-6.248, 3.607, 0.0], [-6.248, -3.607, 0.0], [0.0, 0.0, 27.91]], "elements": ["F", "F", "F", "Pb", "Pb", "Pb", "F", "F", "F", "F", "F", "F", "Pb", "Pb", "Pb", "F", "F", "F", "F", "F", "F", "Pb", "Pb", "Pb", "F", "F", "F", "Rh", "Rh", "Rh", "Rh", "Rh", "Rh", "Rh", "Rh", "Rh", "Rh", "Rh", "Rh", "Rh", "Rh", "Rh", "Rh", "Rh", "Rh", "Rh", "Rh", "Rh", "Rh", "Rh", "Rh", "Rh", "Rh", "Rh", "Rh"], "positions_angstrom": [[-4.167, 2.404, 5.5], [-6.25, -1.204, 5.5], [-8.332, 2.404, 5.5], [-6.252, 1.2, 6.155], [-2.087, 1.2, 6.155], [-10.418, 1.2, 6.155], [-8.332, -0.001, 7.05], [-4.167, -0.001, 7.05], [-6.249, 3.606, 7.05], [-6.25, 1.201, 8.611], [-2.085, 1.201, 8.611], [-10.416, 1.201, 8.611], [-8.331, 0.0, 9.525], [-4.165, 0.0, 9.525], [0.0, 0.0, 9.525], [-4.166, 2.409, 10.387], [-6.249, -1.2, 10.358], [-8.332, 2.409, 10.388], [-8.388, 0.08, 12.102], [-4.082, 0.04, 12.103], [-6.271, 3.55, 12.102], [-4.165, 2.429, 13.02], [-6.25, -1.183, 12.847], [-2.084, -1.181, 13.019], [-6.202, 1.099, 13.673], [-2.001, 1.323, 13.674], [-10.538, 1.263, 13.672], [-11.265, 1.441, 15.844], [-8.627, 0.937, 15.935], [-12.216, 4.067, 15.844], [-9.524, 3.512, 15.935], [-13.093, -0.608, 15.935], [-16.662, 2.482, 15.932], [-14.013, 1.93, 15.849], [-12.495, 2.482, 17.949], [-9.818, 1.971, 18.055], [-7.142, 1.451, 18.054], [-10.73, 4.54, 18.05], [-14.28, 0.42, 18.058], [-11.601, -0.075, 18.052], [-15.16, 2.986, 18.051], [-13.689, 3.513, 20.16], [-11.011, 2.998, 20.16], [-8.333, 2.483, 20.16], [-5.656, 1.967, 20.16], [-15.474, 1.452, 20.16], [-12.796, 0.937, 20.16], [-10.118, 0.421, 20.16], [-11.309, 1.452, 22.347], [-8.631, 0.937, 22.347], [-12.201, 4.029, 22.347], [-9.524, 3.513, 22.347], [-13.094, -0.609, 22.347], [-16.664, 2.483, 22.347], [-13.986, 1.967, 22.347]]}, "notes_on_the_results": {"warnings": ["The ceramic itself would cleave for less than the work of adhesion, at 0.75 J/m²."]}, "run_times": ["search of a film's placings with PET-MAD (55 atoms): 47 s on 16 vCPUs (AMD EPYC).", "r²SCAN+rVV10 relaxation of a slab, 5 runs (27 to 55 atoms): 19 to 82 s each on 16 vCPUs (AMD EPYC).", "r²SCAN+rVV10 levels of a slab (55 atoms): 33 s on 16 vCPUs (AMD EPYC)."]}